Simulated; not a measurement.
{"formula": "Ag2InAlTe4", "space_group": "I-4", "property": "quasiparticle band gap", "method": {"name": "G₀W₀ from r²SCAN with the DFT code's correction for the incomplete basis, without phonons or spin–orbit coupling, but for the values that name the coupling", "program": "The DFT code, with the basis correction from", "known_error": "In our tests on 29 compounds of Ag, G₀W₀ from r²SCAN with the basis correction and the self-energy's diagonal alone missed 16 measured band gaps by 0.2 eV on average (by 7% in the median) and by 0.4 at worst, and was too wide in 4 and too narrow in 12. It lay from 0.27 eV below to 0.70 eV above the 13 measured optical gaps, which excitons can lower, and differed from them by 9% in the median. Spin–orbit coupling was included in those tests."}, "notes": ["For the gap with spin–orbit coupling, each band edge is moved as the coupling moves it in r²SCAN."], "values": {"band_gap_eV": 1.72, "gap_type": "direct", "valence_top_at": "Γ", "conduction_bottom_at": "Γ", "least_direct_gap_eV": 1.72, "numerical_error_eV": 0.25, "quasiparticle_weight_at_valence_top": 0.77, "quasiparticle_weight_at_conduction_bottom": 0.79, "gap_between_the_same_states_in_r²SCAN_eV": 1.12, "gap_between_the_same_states_with_bare_exchange_eV": 6.6, "band_gap_with_spin_orbit_eV": 1.54, "least_direct_gap_with_spin_orbit_eV": 1.54}, "structure": {"cell": {"a": 6.407, "c": 12.401}, "sites": [["Ag", "2a", 0, 0, 0], ["Ag", "2c", 0, 0.5, 0.25], ["In", "2b", 0, 0, 0.5], ["Al", "2d", 0, 0.5, 0.75], ["Te", "8g", 0.2374, 0.2584, 0.8693]], "relaxed_in": "r²SCAN+rVV10", "starting_structure": "a calculated one, made by putting other elements into a structure from the Materials Project or the Crystallography Open Database and relaxing it with the learned potential PET-OMat"}, "ground_state": {"method": "r²SCAN+rVV10", "program": "dft", "energy_above_hull_meV_per_atom": 0, "band_gap_eV": 1.09, "band_gap_with_spin_orbit_eV": 0.91, "magnetic_order": "none"}, "notes_on_the_results": {"notes": ["G₀W₀ starts from r²SCAN without rVV10, whose gap on this structure is 1.12 eV.", "On 64 k-points, with the screening and the empty bands cut off at 100 eV, G₀W₀'s gap is an unconverged 1.56 eV between the final edge states. Extrapolating the mesh, from 32 and 64 points, changes that by +0.02 eV. The DFT code's own correction for the incomplete basis, taken from two further runs on that finer mesh, one without it and one with it and with the program's own choice of bands and screening cutoff, changes it by +0.14 eV. The numerical error is about ±0.25 eV, mostly from the basis. The basis's share of that error isn't measured for this crystal, but is taken as 40% of the correction, and at least 0.25 eV.", "The compact d levels of Ag converge very slowly with the basis in GW, so where they form a band edge, the gap rests on the DFT code's correction for that basis, and may be off by a few tenths of an eV.", "As is usual, this G₀W₀ takes only the self-energy's diagonal, and linearises the quasiparticle equation. The weights Z are from the runs without the basis correction.", "The DFT code gives the quasiparticle levels and their correction for the basis, and our own scripts extrapolate them in k-points and interpolate them onto a denser mesh of k-points."]}, "run_times": {"this_property": ["G₀W₀@r²SCAN quasiparticle energies with their ground state, 2 runs (8 atoms, 637 bands, 100 eV screening cutoff): 23 s (32 k-points) and 58 s (4×4×4 k-mesh) on 16 vCPUs (AMD EPYC).", "r²SCAN+rVV10 single point with band energies, 2 runs (8 atoms, 36 k-points): 7 s (bands at 1 k-point) and 9 s (bands at 9 k-points) on 4 vCPUs (AMD EPYC).", "G₀W₀@r²SCAN quasiparticle energies without the basis correction, with their ground state (8 atoms, 4×4×4 k-mesh, 637 bands, 100 eV screening cutoff): 5.6 min on 4 vCPUs (Intel Xeon).", "G₀W₀@r²SCAN quasiparticle energies with the basis correction, with their ground state (8 atoms, 4×4×4 k-mesh, 381 bands, 100 eV screening cutoff): 4.5 min on 4 vCPUs (Intel Xeon).", "r²SCAN single point, 2 runs (8 atoms): 15 s (36 k-points) and 30 s (144 k-points) on 4 vCPUs (Intel Xeon).", "r²SCAN single point with band energies, 3 runs (8 atoms, 36 k-points): from 8 s (bands at 3 k-points) to 37 s (bands at 49 k-points) on 4 vCPUs, summing to 53 s.", "r²SCAN+SOC single point with band energies (8 atoms, 36 k-points, with a search for the band edges over many further k-points): 17 s on 16 vCPUs (AMD EPYC).", "Together these used 74 vCPU-minutes."]}}